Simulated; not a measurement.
{"formula": "Zn2TeSe", "space_group": "R3m", "property": "refractive index and optical absorption", "method": {"name": "r²SCAN+rVV10 by independent particles, moved to HSE06's gap, without excitons, local fields, phonons or spin–orbit coupling", "program": "dft", "known_error": "In our tests on 54 crystals with direct gaps over 1.2 eV, it missed the refractive index measured below the gap by 3% on average, while Abbe numbers were about a quarter too high, and absorption near the edge was often only half the measured."}, "notes": ["If p, d or f levels of Te form a band edge, spin–orbit coupling mixes them, which can shrink the spread between polarisations.", "The onsets share the error of HSE06's gap. In our tests on 150 semiconductors to which it gave 1 to 4 eV, HSE06 missed the measured gap by 0.3 eV on average, and was up to about 1 eV too narrow in ionic ones.", "The remaining notes are on the crystal's structure and ground state.", "Without spin–orbit coupling, a narrow gap in r²SCAN+rVV10 of a compound of Sb, Te, Hg or Tl can be too wide as well as too narrow.", "With spin–orbit coupling a gap in r²SCAN+rVV10 is usually too narrow, so it needn't be nearer the real one than the gap without."], "caution": "Some of these results are doubtful; see the notes after them.", "values": {"refractive_index_at_long_wavelengths": 2.62, "electronic_permittivity": 6.87, "refractive_index_at_589_nm": 2.84, "refractive_index_at_589_nm_by_polarisation": {"across c": 2.8, "along c": 2.92}, "birefringence_at_long_wavelengths": 0.009, "birefringence_at_589_nm": 0.123, "abbe_number": null, "onset_of_direct_absorption_at_1_per_μm_eV": 1.91, "onset_above_band_gap_eV": 0.36, "onset_of_direct_absorption_at_10_per_μm_eV": 3.47, "direct_absorption_at_589_nm_per_μm": 1.9, "efficiency_of_an_ideal_solar_cell_0.5_μm_thick_by_direct_absorption_percent": 23.0}, "structure": {"cell": {"a": 4.151, "c": 20.311}, "sites": [["Zn", "3a", 0, 0, 0], ["Zn", "3a", 0, 0, 0.4894], ["Te", "3a", 0, 0, 0.6189], ["Se", "3a", 0, 0, 0.1201]], "relaxed_in": "r²SCAN+rVV10", "starting_structure": "a calculated one from the Materials Project"}, "ground_state": {"method": "r²SCAN+rVV10", "program": "dft", "energy_above_hull_meV_per_atom": 31, "magnetic_order": "none"}, "notes_on_the_results": {"notes": ["Every transition is moved up by 0.52 eV, which makes the least direct gap 1.55 eV, as in HSE06. That is also its band gap.", "The transition across r²SCAN+rVV10's least direct gap, at Γ, is allowed: its Kane energy 2|p|²/m is 2.18 eV, as a mean over polarisations (3.3 across c and 0.00 along c). That is summed over the 2 transitions within about 0.03 eV of the lowest.", "Direct absorption that is under 1 per μm, but can still matter in a thick piece, begins at the least direct gap of 1.55 eV.", "Some polarisation reaches 1 per μm at 1.67 eV, and at 1.96 eV all of them do, a spread of 0.29 eV. By axis, it is first reached at 1.67 eV across c and 1.96 eV along c.", "Up to 9 eV, the mean ε₂, smoothed, has peaks of 17 at 5.8 eV and 8.8 at 7.2 eV.", "Light of 589 nm lies above the direct gap, so the index there is the real part of a complex one, which we haven't tested and which can change fast with the wavelength. The mean index rises by 0.0983 from 656 to 486 nm, for an Abbe number of 18.7, which doesn't count, since the crystal absorbs at or near those wavelengths.", "Sunlight (AM1.5G) offers 27.3 mA/cm² above the band gap of 1.55 eV, of which a film 500 nm thick on a mirror, with no reflection at its front, absorbs 20.1. With only the radiative loss of a perfect absorber with that gap, a film's efficiency would be 23.0%.", "Spin–orbit coupling, which is left out, narrows the least direct gap by 0.29 eV, and may move the onsets by as much. The absorption at 589 nm could then be much stronger.", "The remaining notes are on the crystal's structure and ground state.", "Another structure of this formula, one from Alexandria in space group I-42d, lies 17 meV per atom below the crystal."]}, "run_times": {"this_property": ["HSE06 single point (4 atoms, 196 k-points): 8 s on 16 vCPUs (AMD EPYC).", "r²SCAN+rVV10 single point with independent-particle optics, 2 runs (4 atoms, 196 k-points): 11 s (1 k-point for the optics, 7 empty bands) and 1.8 min (20 empty bands) on 4 vCPUs (AMD EPYC).", "Together these used 9.9 vCPU-minutes."]}}